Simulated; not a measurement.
{"material": "amorphous Si₃N₄", "defect": "interstitial Cu", "method": "These results are calculated by density functional theory, in the hybrid HSE06 unless a key names another functional. The film is modelled by 6 periodic cells, with no surface, which were chosen from 32 for a low energy, a wide gap and few dangling bonds. First learned NEP potentials quenched them from the melt at about 20 K/ps and a chosen density, with springs against gas molecules, and the learned PET-MAD-S 1.6 annealed those. r²SCAN then aged each by keeping whichever of over 100 local disturbances lowered it, and r²SCAN+rVV10 relaxed it to zero stress. Plain r²SCAN then relaxed its atoms once more. Each site is a random hollow of a cell. The film only relaxes about the defect, and isn't melted or annealed with it, so an impurity that was there during growth may be bonded otherwise. The search can move the defect by a bond or more, and to another place at each charge. Our plane-wave PAW DFT code relaxed each charge at fixed volume and spin, first in r²SCAN (500 eV) from distorted starts and from the neighbouring charges' structures, and then in HSE06 (450 eV) from the best of those, and at some sites also from the bond that two holes make in the cell with nothing added, at Γ. Spin–orbit coupling and zero-point motion are left out. Charged cells have Kumagai and Oba's correction, and vertical levels that of Gake et al., both in our own code, with the film's dielectric constants from perturbation theory in r²SCAN, at Γ in one to three of its cells. A carrier that is trapped away from the defect gets a point charge of its own, even in a neutral cell. Where such a neutral has one pair and no spin, the defect's point charge is shifted by the dipole of the ions' moves. With a distant carrier the correction is rough, and can be off by more than the error stated below.", "known_error": "In our tests, mostly on vacancies, H and main-group guests in oxides and nitrides, a site's thermodynamic level in HSE06 moved by 0.05 eV in VASP at the same structures (root mean square), by 0.2 in a cell four times as large, and by 0.2 with 60% more starts, which moved a mean of six sites by 0.1. Most hardly moved, and a few by 1 eV or more. Those starts moved HSE06's vertical levels by 0.4 eV, and formation energies in both HSE06 and r²SCAN by 0.2, apart from two sites in Si₃N₄. Where we compared them, HSE06's gaps of such cells lay from about 1.5 eV under measured ones (SiO₂ and AlN) to about 1 over (Nb₂O₅), so whether a level near an edge is in a real film's gap isn't settled.", "check_against_measurements": "We found no measured level of an identified defect in an amorphous nitride. In HSE06, eleven vertical levels in amorphous oxides were 0.9 eV from measured absorption, photoemission and detrapping energies (root mean square), which misses our bar of 0.6, though an absorption also has the attraction that these leave out. The error in a change was 1.2 eV, against 2.1 for predicting none. HSE06's thermodynamic levels in two silicate glasses failed against redox potentials in melts: under 80% of pairs were in order, and changes were worse than predicting none. A melt compensates each charge and these cells don't, and the errors follow the defect's charge, by about 1 eV for each unit.", "definitions": "A level is the Fermi level at which two relaxed charges are equal in energy, whatever barrier lies between them. A vertical level keeps the atoms of its first charge, and has no attraction between electron and hole. Each method's edges are its own highest filled and lowest empty levels of the same cell with nothing added. They can be tail states, and they and the film's own traps can lie on the miscoordinated atoms that a fast quench leaves. U is the level at which a charge gains an electron less that at which it loses one. It is given only at sites where every carrier is on or beside the defect, and the spin on the Cu changes in both steps with no bond between anions made or broken, so its mean needn't be the difference of the mean levels. A carrier counts as spread if under about half of it lies in a sphere of 15 atoms' volume. So small a cell can't hold a shallow, hydrogen-like state. A state with no unpaired electron is spin-restricted. Each method has its own state of each charge, which is the lowest that it found before any correction, except that one with a spread carrier has to be 0.7 eV lower to count, and one with a carrier trapped elsewhere 0.5 eV. Charges that weren't tried can be lower, as the film itself can trap further carriers. A bond is any contact within 0.45 Å of the covalent radii's sum that no third atom bridges at over 80°. But two cations, or two anions, that have two N or O neighbours in common count as bonded only if they share a filled orbital near the gap. Formation energies have the Fermi level at the method's own valence edge, and exchange atoms with fcc Cu. They leave out what the glass itself gained, where undoing the defect shows a gain. If the Cu held all the change, its formal valence would be the charge. An atom's spin or share is that in its Voronoi cell. Where a state lists contacts between the film's cations, two that have an N or O neighbour in common appear only if they share a filled orbital near the gap. A real bond can be missing from that list.", "charges_tried": ["+3", "+2", "+1", "0", "−1"], "site": "3 of 6", "place_angstrom": [8.83, 4.03, 4.5], "the_host_cells_atoms_by_number_of_bonds_in_r2scan": {"N": {"2": 2, "3": 58, "4": 4}, "Si": {"4": 46, "5": 2}}, "structure_before_relaxing_made_from_the_r2scan_host": {"lattice_angstrom": [[10.363, -0.041, -0.136], [-0.044, 10.863, -0.003], [-0.137, -0.004, 10.615]], "positions_angstrom": {"N1": [3.04, 2.51, 8.43], "N2": [-0.09, 9.05, 1.24], "N3": [1.96, 9.87, 6.26], "N4": [-0.07, 11.38, 4.75], "N5": [0.28, 3.41, 8.57], "N6": [6.81, 1.57, 6.49], "N7": [0.49, 6.35, 8.91], "N8": [5.92, 7.85, 3.99], "N9": [4.31, 0.57, 6.84], "N10": [3.05, 3.86, 4.14], "N11": [4.93, 1.54, 4.39], "N12": [10.06, 4.34, 0.41], "N13": [9.51, 6.53, 1.94], "N14": [2.11, 1.58, 4.83], "N15": [7.26, 5.48, 0.38], "N16": [8.99, 7.84, 4.51], "N17": [4.69, 0.67, 9.92], "N18": [4.78, 9.0, 10.05], "N19": [0.64, 0.8, 7.42], "N20": [9.69, 5.72, 6.24], "N21": [2.15, 7.24, 5.91], "N22": [6.83, 2.34, 9.8], "N23": [4.6, 6.34, 0.4], "N24": [0.63, 3.12, 2.92], "N25": [9.13, 1.8, 0.97], "N26": [2.05, 4.66, 6.71], "N27": [8.69, 7.51, 9.84], "N28": [7.23, 5.23, 6.66], "N29": [8.1, 3.93, 2.38], "N30": [4.66, 8.51, 6.81], "N31": [4.69, 3.41, 6.43], "N32": [3.4, 6.92, 8.5], "N33": [0.88, 5.75, 4.14], "N34": [4.54, 5.79, 5.53], "N35": [4.69, 3.61, 0.44], "N36": [1.81, 2.39, 0.62], "N37": [10.05, 8.76, 7.19], "N38": [7.55, 8.2, 1.79], "N39": [2.55, 10.18, 0.77], "N40": [6.65, 3.65, 4.76], "N41": [8.69, -0.62, 2.88], "N42": [6.31, 1.79, 1.8], "N43": [3.6, 1.41, 2.37], "N44": [8.1, 1.71, 3.92], "N45": [7.56, 7.81, 6.54], "N46": [8.73, 0.95, 8.56], "N47": [0.87, 8.62, 3.64], "N48": [9.04, 2.95, 6.47], "N49": [3.75, 7.38, 2.89], "N50": [0.96, 0.48, 2.42], "N51": [7.62, 5.99, 4.08], "N52": [3.59, 9.48, 4.52], "N53": [2.67, 10.45, 8.66], "N54": [5.63, 10.14, 2.57], "N55": [8.56, 5.0, 8.76], "N56": [6.17, 7.05, 8.76], "N57": [2.23, 7.42, 0.35], "N58": [7.39, 10.55, 0.2], "N59": [5.56, 5.2, 2.7], "N60": [2.22, 4.71, 9.71], "N61": [8.18, 10.38, 5.86], "N62": [0.71, 9.08, 9.41], "N63": [2.53, 4.99, 1.76], "N64": [6.62, 9.94, 8.14], "Si65": [9.86, 1.98, 7.73], "Si66": [3.51, 10.14, 10.1], "Si67": [7.54, 6.21, 9.46], "Si68": [3.42, 2.16, 3.93], "Si69": [7.61, 0.29, 7.33], "Si70": [-0.07, 7.1, 3.56], "Si71": [3.61, 1.02, 8.36], "Si72": [1.25, 0.56, 5.87], "Si73": [4.93, 6.43, 3.76], "Si74": [6.28, 8.32, 7.52], "Si75": [5.98, 10.22, 9.72], "Si76": [1.0, 5.84, 5.91], "Si77": [5.22, 0.94, 2.8], "Si78": [3.81, 9.92, 6.21], "Si79": [7.52, 7.58, 3.44], "Si80": [2.05, 8.69, 4.9], "Si81": [8.7, 0.21, 4.36], "Si82": [7.75, 2.52, 5.39], "Si83": [1.98, 3.71, 8.28], "Si84": [2.07, 6.41, 9.5], "Si85": [8.74, 4.54, 7.14], "Si86": [10.15, 4.77, 9.37], "Si87": [2.92, 3.82, 0.46], "Si88": [9.01, 7.86, 0.9], "Si89": [2.27, 0.89, 1.43], "Si90": [0.0, 9.91, 2.71], "Si91": [6.99, 4.6, 3.44], "Si92": [5.61, 5.08, 0.93], "Si93": [0.8, 1.6, 3.7], "Si94": [5.21, 1.77, 6.05], "Si95": [1.71, 4.5, 3.22], "Si96": [7.26, 9.9, 1.81], "Si97": [1.07, 9.98, 7.97], "Si98": [3.63, 7.11, 6.8], "Si99": [0.2, 2.86, 1.2], "Si100": [5.88, 4.57, 6.0], "Si101": [3.42, 4.32, 5.73], "Si102": [7.94, 2.22, 2.23], "Si103": [5.66, 2.2, 0.15], "Si104": [3.22, 6.58, 1.46], "Si105": [8.75, 5.05, 1.27], "Si106": [8.83, 8.81, 6.04], "Si107": [4.71, 7.31, 9.63], "Si108": [1.38, 8.93, 0.37], "Si109": [10.0, 7.84, 8.69], "Si110": [8.15, 6.4, 5.68], "Si111": [8.03, 1.26, 10.16], "Si112": [4.7, 8.87, 3.36], "Cu113": [8.83, 4.03, 4.5]}}, "gap_in_hse06_ev": 4.19, "gap_in_r2scan_ev": 3.3, "levels": [{"charges": "+3/+2", "above_valence_edge_in_hse06_ev": -0.38, "below_conduction_edge_in_hse06_ev": 4.57, "above_valence_edge_in_r2scan_ev": -0.81, "notes_on_hse06": ["Here it lies below the valence edge, so charge +3 is at best metastable.", "Here a carrier lies mainly on the film's atoms beyond the defect's first neighbours at charge +3 and +2, in a trap that the film has anyway or that the defect made."]}, {"charges": "+2/+1", "above_valence_edge_in_hse06_ev": 0.23, "below_conduction_edge_in_hse06_ev": 3.95, "above_valence_edge_in_r2scan_ev": -0.33, "notes_on_hse06": ["Here a carrier lies mainly on the film's atoms beyond the defect's first neighbours at charge +2, in a trap that the film has anyway or that the defect made."]}, {"charges": "+1/0", "above_valence_edge_in_hse06_ev": 3.13, "below_conduction_edge_in_hse06_ev": 1.06, "above_valence_edge_in_r2scan_ev": 2.42}, {"charges": "0/−1", "above_valence_edge_in_hse06_ev": 2.8, "below_conduction_edge_in_hse06_ev": 1.38, "above_valence_edge_in_r2scan_ev": 2.14}, {"charges": "+1/−1", "above_valence_edge_in_hse06_ev": 2.96, "below_conduction_edge_in_hse06_ev": 1.22, "above_valence_edge_in_r2scan_ev": 2.28}], "vertical_levels": [{"from_charge": "0", "to_charge": "+1", "above_valence_edge_in_hse06_ev": 1.7, "below_conduction_edge_in_hse06_ev": 2.48}, {"from_charge": "0", "to_charge": "−1", "above_valence_edge_in_hse06_ev": 4.1, "below_conduction_edge_in_hse06_ev": 0.08}, {"from_charge": "−1", "to_charge": "0", "above_valence_edge_in_hse06_ev": 1.37, "below_conduction_edge_in_hse06_ev": 2.81}], "u_by_charge_in_hse06_ev": {"0": -0.32}, "states_in_hse06": [{"charge": "+3", "unpaired_electrons": 2, "carriers": "some trapped elsewhere in the film", "formation_energy_in_r2scan_ev": 1.86, "correction_included_in_hse06_ev": 2.3, "bonds_of_the_added_Cu": "N at 2.05, N at 2.08, N at 2.20, N at 2.27 Å", "atoms_with_most_spin": [{"atom": "N22", "spin": 0.81, "from_the_added_atom_angstrom": 6.3, "bonds": "Si at 1.71, Si at 1.73 Å"}, {"atom": "Cu113", "spin": 0.52}, {"atom": "N20", "spin": 0.19, "from_the_added_atom_angstrom": 2.1, "bonds": "Si at 1.79, Si at 1.79, Si at 1.85, Cu at 2.08 Å"}, {"atom": "N33", "spin": 0.13, "from_the_added_atom_angstrom": 2.1, "bonds": "Si at 1.81, Si at 1.82, Si at 1.84, Cu at 2.05 Å"}], "other_minima": [{"uncorrected_energy_over_this_in_hse06_ev": 0.07, "unpaired_electrons": 0}, {"uncorrected_energy_over_this_in_hse06_ev": 0.14, "unpaired_electrons": 2}], "unpaired_electrons_tried_in_either_method": [0, 2], "starts": {"HSE06": 4, "r²SCAN": 16}, "largest_force_ev_per_angstrom": 0.012, "relaxed_positions_of_atoms_that_moved_over_0.15_angstrom": {"N20": [9.69, 5.6, 6.15], "N22": [6.91, 2.42, 9.97], "Cu113": [9.92, 4.14, 4.67]}}, {"charge": "+2", "unpaired_electrons": 1, "carriers": "some trapped elsewhere in the film", "lowest_of_the_charges_tried_at_fermi_levels": "below 0.23 eV", "formation_energy_in_r2scan_ev": 1.05, "correction_included_in_hse06_ev": 1.18, "bonds_of_the_added_Cu": "N at 2.08, N at 2.10 Å", "atoms_with_most_spin": [{"atom": "N22", "spin": 0.81, "from_the_added_atom_angstrom": 6.1, "bonds": "Si at 1.71, Si at 1.73 Å"}], "unpaired_electrons_tried_in_either_method": [1], "starts": {"HSE06": 2, "r²SCAN": 17}, "largest_force_ev_per_angstrom": 0.006, "relaxed_positions_of_atoms_that_moved_over_0.15_angstrom": {"N22": [6.91, 2.41, 9.97], "Cu113": [9.98, 3.62, 4.63]}}, {"charge": "+1", "unpaired_electrons": 0, "carriers": "on or beside the defect", "lowest_of_the_charges_tried_at_fermi_levels": "above 0.23 eV and below 2.96 eV", "formation_energy_in_r2scan_ev": 0.72, "correction_included_in_hse06_ev": 0.42, "bonds_of_the_added_Cu": "N at 2.07, N at 2.09 Å", "unpaired_electrons_tried_in_either_method": [0, 2], "starts": {"HSE06": 1, "r²SCAN": 12}, "largest_force_ev_per_angstrom": 0.01, "relaxed_positions_of_atoms_that_moved_over_0.15_angstrom": {"Cu113": [9.98, 3.6, 4.61]}}, {"charge": "0", "unpaired_electrons": 1, "carriers": "on or beside the defect", "formation_energy_in_r2scan_ev": 3.14, "bonds_of_the_added_Cu": "N at 2.10, N at 2.29, Si at 2.36 Å", "atoms_with_most_spin": [{"atom": "Si93", "spin": 0.3, "from_the_added_atom_angstrom": 2.4, "bonds": "N at 1.75, N at 1.77, N at 1.80, N at 1.94, Cu at 2.36 Å"}, {"atom": "Cu113", "spin": 0.23}, {"atom": "N24", "spin": 0.16, "from_the_added_atom_angstrom": 2.3, "bonds": "Si at 1.73, Si at 1.76, Si at 1.80, Cu at 2.29 Å"}], "other_minima": [{"uncorrected_energy_over_this_in_hse06_ev": -0.42, "unpaired_electrons": 1, "carriers": "some trapped elsewhere in the film"}], "unpaired_electrons_tried_in_either_method": [1], "starts": {"HSE06": 2, "r²SCAN": 15}, "largest_force_ev_per_angstrom": 0.035, "relaxed_positions_of_atoms_that_moved_over_0.15_angstrom": {"N4": [-0.02, 10.92, 4.61], "N24": [0.72, 3.21, 2.81], "Si72": [1.23, 0.42, 5.79], "Si90": [0.02, 9.97, 2.86], "Si93": [0.65, 1.67, 3.75], "Cu113": [10.03, 3.5, 4.67]}}, {"charge": "−1", "unpaired_electrons": 0, "carriers": "on or beside the defect", "lowest_of_the_charges_tried_at_fermi_levels": "above 2.96 eV", "formation_energy_in_r2scan_ev": 5.28, "correction_included_in_hse06_ev": -0.04, "bonds_of_the_added_Cu": "N at 1.92, Si at 2.17 Å", "other_minima": [{"uncorrected_energy_over_this_in_hse06_ev": -0.3, "unpaired_electrons": 0, "carriers": "some trapped elsewhere in the film"}], "unpaired_electrons_tried_in_either_method": [0], "starts": {"HSE06": 2, "r²SCAN": 17}, "largest_force_ev_per_angstrom": 0.023, "relaxed_positions_of_atoms_that_moved_over_0.15_angstrom": {"N4": [-0.05, 10.65, 4.67], "N14": [2.14, 1.35, 4.75], "N24": [0.78, 3.24, 2.68], "N47": [0.98, 8.5, 3.61], "N48": [8.87, 2.97, 6.61], "N50": [0.86, 0.62, 2.47], "Si72": [1.18, 0.4, 5.74], "Si90": [0.03, 9.99, 2.93], "Si93": [0.7, 1.86, 3.76], "Cu113": [10.17, 3.0, 5.21]}}]}